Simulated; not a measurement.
{"formula": "CaMoO4", "space_group": "I4_1/a", "property": "relaxed structure and ground state", "method": {"name": "r²SCAN", "program": "dft", "in_general": "The crystal is relaxed with density functional theory in a plane-wave PAW code, using r²SCAN, a meta-GGA functional, with spin. DFT starts from a learned potential's guess (PET-MAD or PET-OMat) where that lies near the starting structure, and from the starting structure too where the guess goes far. A few collinear magnetic orders are tried wherever a moment survives, and the relaxation keeps the starting symmetry unless such an order lowers it. All this is at 0 K, for perfectly ordered crystals, without zero-point energy, spin–orbit coupling, a Hubbard U or long-range dispersion forces."}, "values": {"volume_Å3_per_atom": 12.95, "density_g_per_cm3": 4.27, "formation_energy_eV_per_atom": -2.755, "cohesive_energy_eV_per_atom": 5.93, "band_gap_eV": 3.8, "least_direct_gap_eV": 3.8, "magnetic_order": "none"}, "structure": {"origin_choice": 2, "cell": {"a": 5.226, "c": 11.383}, "sites": [["Ca", "4a", 0, 0.25, 0.125], ["Mo", "4b", 0, 0.25, 0.625], ["O", "16f", 0.1506, 0.0075, 0.7097]], "relaxed_in": "r²SCAN", "starting_structure": "a measured one from the Crystallography Open Database", "before_relaxation": {"space_group": "I4_1/a", "origin_choice": 2, "cell": {"a": 5.224, "c": 11.428}, "sites": [["Ca", "4a", 0, 0.25, 0.125], ["Mo", "4b", 0, 0.25, 0.625], ["O", "16f", 0.1481, 0.0066, 0.7094]]}}, "measured": ["Measured at 298 K: a = 5.224 Å and c = 11.428 Å (Murai et al., Journal of Mineralogical and Petrological Sciences, 2023; COD 1570754). The relaxed volume is 0.3% smaller. In the measured cell, the relaxed fractional coordinates put every atom within 0.02 Å of its measured place."], "notes_on_the_results": {"notes": ["Relaxed CaMoO₄: space group I4_1/a, 12 atoms in the primitive cell, 12.95 Å³ per atom, 4.27 g/cm³", "Neighbours: Ca has 8 O (4 at 2.44 and 4 at 2.46 Å) [CaO₈ triangular dodecahedron]. Mo has 4 O at 1.78 Å [MoO₄ tetrahedron, angles 107 to 114°]. O has 1 Mo at 1.78 Å and 2 Ca at 2.44 and 2.46 Å. The shortest Ca–Mo distance is 3.70 Å, Ca–Ca 3.86 Å and Mo–Mo 3.86 Å.", "Formation energy: −2.755 eV per atom, from fcc Ca (space group Fm-3m), bcc Mo (space group Im-3m) and O₂ molecules.", "Magnetism: no moments survive from a start with parallel spins.", "Band gap (r²SCAN): 3.80 eV, direct, at Γ."]}, "run_times": {"this_calculation": ["r²SCAN single point, 2 runs (12 atoms): 7 s (245 k-points) and 15 s (75 k-points, spin-polarised) on 4 vCPUs (Intel Xeon).", "r²SCAN relaxation (12 atoms, 75 k-points, 5 steps): 17 s on 4 vCPUs (Intel Xeon).", "r²SCAN single point with band energies, 2 runs (12 atoms, 75 k-points): 8 s (bands at 3 k-points) and 9 s (bands at 80 k-points) on 4 vCPUs (Intel Xeon).", "Together these used 3.7 vCPU-minutes."]}}